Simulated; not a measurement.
{"formula": "PtTi6N4", "space_group": "Cmcm", "property": "Bader charges", "method": {"name": "r²SCAN, with Bader's analysis of the density", "program": "our DFT code", "known_error": "In our tests on over 100 crystals, our DFT code's and VASP's mean charges of an element differed by 0.01 e in the median, and by about 0.3 e at most, in perchlorates, where our DFT code's match a calculation with all the electrons."}, "notes": ["Sites are numbered by element in the order of the structure's list, and are given only where an element's atoms differ by 0.05 e or more.", "A Bader charge is not an oxidation state: in a salt it's usually smaller, and in an alloy it also counts how the atoms share the space.", "Our own script averages the atoms' charges, and gives any maximum of the density on a bond between two like atoms of a non-metal or metalloid to those atoms.", "Electrons between the atoms, as in an electride, count as an atom's unless the density has a maximum there.", "The values leave out spin–orbit coupling."], "values": {"mean_charges_e": {"Pt": -2.17, "Ti": 1.6, "N": -1.86}, "charges_of_unlike_sites_e": {"Ti1": 1.72, "Ti2": 1.21, "Ti3": 1.75, "Ti4": 1.59}, "mean_basin_volumes_Å3": {"Pt": 24.9, "Ti": 9.0, "N": 11.7}}, "structure": {"cell": {"a": 3.044, "b": 10.289, "c": 16.014}, "sites": [["Pt", "4c", 0, 0.1637, 0.25], ["Ti", "4a", 0, 0, 0], ["Ti", "4c", 0, 0.8605, 0.25], ["Ti", "8f", 0, 0.2784, 0.0778], ["Ti", "8f", 0, 0.4639, 0.6467], ["N", "8f", 0, 0.0935, 0.6201], ["N", "8f", 0, 0.3626, 0.5391]], "relaxed_in": "r²SCAN", "starting_structure": "a calculated one from the Alexandria database"}, "ground_state": {"method": "r²SCAN", "program": "our DFT code", "energy_above_hull_meV_per_atom": 23, "magnetic_order": "none"}, "run_times": {"this_property": ["Our DFT code, r²SCAN single point with Bader charges (22 atoms, 441 k-points): 24 s on 16 vCPUs (AMD EPYC)."]}}